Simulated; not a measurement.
{"material": "amorphous Ta₀.₉Si₀.₁O₂.₄₅ on InGaAs₂", "family": "amorphous insulators on silicon, germanium and other cubic channels", "design": {"channel": "InGaAs2", "host": "Ta", "guest": "Si", "share": 0.1, "nitrogen": 0}, "what": "one periodic stack of amorphous Ta₀.₉Si₀.₁O₂.₄₅ and InGaAs₂(001), with two interfaces", "formula": "Ga24In24Ta36As40O110Si4", "method": "A stack is periodic, with two abrupt interfaces on InGaAs₂(001), and has no native oxide, interlayer, hydrogen or fixed charge. Both of the channel's faces end in Ga and In. The insulator has just enough extra anions to take the electrons of the faces' cut bonds. The channel is an unstrained, ordered cell of eight atoms, and not a random alloy. The insulator was melted and quenched between the faces by the learned potential PET-MAD, with every mass set to 25 u, under restraints that keep the channel whole, its back bonds free of anions, the anions apart and the film unpolarised. Then r²SCAN relaxed it for up to about eight steps at one k-point, with the channel's inner planes held, and lined up the two sides by the potentials at their atoms. The insulator's edges are medians over 6 cells of the glass alone, which PET-MAD quenched and r²SCAN relaxed. They are from PBE0 with 1/ε∞ of exact exchange, in one snapshot of PET-MAD's zero-point and 300 K vibrations. The channel's edges are HSE06's at r²SCAN's lattice, with the valence edge raised as spin–orbit coupling raises r²SCAN's. The code is our DFT code, but for the channel's lattice and spin–orbit shift and the glass's ε∞, which are VASP's.", "check_against_measurements": {"summary": "This method failed its check, against internal photoemission from one group on 12 channels and photoemission from seven groups on silicon. Between channels, a change in the insulator's conduction edge over the channel's valence edge was 0.68 eV off (root mean square), where 0.5 was allowed and predicting no change gives 0.70. A change of insulator was 0.69 eV off for electrons, against 0.64, and 0.87 for holes, against 0.92. Without silica, both were about twice as far off as predicting no change. Against internal photoemission, the conduction edges of insulators other than silica lay 0.5 eV too low on silicon, on average, and 0.5 eV too high on germanium. Barriers for holes were 0.7 eV too high on average, and Al₂O₃'s and HfO₂'s on silicon 0.9 to 2.3 eV too high. Nine of the alloy channels weren't compared, SiGe among them. The channel's gap, which the barrier for electrons subtracts, is unchecked, as are the density, the permittivity and the bonds.", "properties": {}}, "caveats": ["The potential feels no long-range field, and it sets where the ions near the interface end up, and so the interface's dipole. Melting eight pairs again in r²SCAN moved their mean barriers by up to 0.7 eV, and the standard errors leave that out.", "A stack has a gap if r²SCAN gives it over 0.3 eV at its one k-point. The others are averaged in, and the mean is unsound if they are the majority.", "By our own rule, a cell is partly crystallised if its cations' strongest Bragg peak is over half a perfect crystal's. Glassy ones have 0.15 to 0.4 of it, and some lie between.", "The hybrid's gaps of these glasses can miss those of real films by about 2 eV either way. Silica's is 9.9 eV against a measured 8.9 (Afanas'ev and Stesmans, 2000)."], "this_stack": {"electron_barrier_ev": 1.888, "hole_barrier_ev": 3.38, "r2scan_gap_at_one_k_point_ev": 1.365}, "mean_of_all_stacks": {"electron_barrier_ev": 1.94, "hole_barrier_ev": 3.328, "percent_with_a_gap": 100.0}, "partly_crystallised": false, "strongest_bragg_peak_of_the_cations": 0.214, "mean_atom_of_the_channel_faces": {"bonds_to_insulator_anions": 2.438, "bonds_to_insulator_cations": 0.062, "bonds_along_the_face": 0.0, "share_with_under_four_bonds": 0.0}, "largest_force_left_ev_angstrom": 0.317, "quench_ps": 13.8, "structure_from_learned_potential": {"lattice_angstrom": [[11.782, 0.0, 0.0], [0.0, 11.782, 0.0], [0.0, 0.0, 32.49]], "sites_fractional": [["Ga", 0.0012, 0.0139, 0.4673], ["In", 0.2283, 0.2341, 0.4535], ["Ga", 0.0115, 0.5309, 0.4463], ["In", 0.2615, 0.7643, 0.4475], ["Ga", 0.494, 0.9865, 0.4461], ["In", 0.8097, 0.3016, 0.4637], ["Ga", 0.5375, 0.5378, 0.4526], ["In", 0.7612, 0.7609, 0.4561], ["As", 0.1211, 0.3839, 0.4088], ["As", 0.3842, 0.1308, 0.4083], ["As", 0.1089, 0.8907, 0.4116], ["As", 0.3992, 0.6355, 0.4072], ["As", 0.6337, 0.3815, 0.415], ["As", 0.9046, 0.1473, 0.4118], ["As", 0.6259, 0.8755, 0.4045], ["As", 0.8818, 0.6372, 0.4031], ["Ga", 0.0063, 0.2585, 0.362], ["In", 0.2496, 0.0029, 0.3632], ["Ga", 0.0043, 0.7595, 0.3625], ["In", 0.2594, 0.5069, 0.3634], ["Ga", 0.5065, 0.2565, 0.365], ["In", 0.763, 0.0169, 0.3656], ["Ga", 0.5085, 0.7568, 0.3605], ["In", 0.7513, 0.5007, 0.3622], ["As", 0.1151, 0.125, 0.3173], ["As", 0.385, 0.375, 0.3173], ["As", 0.1151, 0.625, 0.3173], ["As", 0.385, 0.875, 0.3173], ["As", 0.6151, 0.125, 0.3173], ["As", 0.885, 0.375, 0.3173], ["As", 0.6151, 0.625, 0.3173], ["As", 0.885, 0.875, 0.3173], ["Ga", 0.0, 0.0, 0.272], ["In", 0.25, 0.25, 0.272], ["Ga", 0.0, 0.5, 0.272], ["In", 0.25, 0.75, 0.272], ["Ga", 0.5, 0.0, 0.272], ["In", 0.75, 0.25, 0.272], ["Ga", 0.5, 0.5, 0.272], ["In", 0.75, 0.75, 0.272], ["As", 0.1151, 0.375, 0.2266], ["As", 0.385, 0.125, 0.2266], ["As", 0.1151, 0.875, 0.2266], ["As", 0.385, 0.625, 0.2266], ["As", 0.6151, 0.375, 0.2266], ["As", 0.885, 0.125, 0.2266], ["As", 0.6151, 0.875, 0.2266], ["As", 0.885, 0.625, 0.2266], ["Ga", 0.0, 0.25, 0.1813], ["In", 0.25, 0.0, 0.1813], ["Ga", 0.0, 0.75, 0.1813], ["In", 0.25, 0.5, 0.1813], ["Ga", 0.5, 0.25, 0.1813], ["In", 0.75, 0.0, 0.1813], ["Ga", 0.5, 0.75, 0.1813], ["In", 0.75, 0.5, 0.1813], ["As", 0.1151, 0.125, 0.136], ["As", 0.385, 0.375, 0.136], ["As", 0.1151, 0.625, 0.136], ["As", 0.385, 0.875, 0.136], ["As", 0.6151, 0.125, 0.136], ["As", 0.885, 0.375, 0.136], ["As", 0.6151, 0.625, 0.136], ["As", 0.885, 0.875, 0.136], ["Ga", 0.9961, 0.0019, 0.0912], ["In", 0.2481, 0.2541, 0.0892], ["Ga", 0.0019, 0.5017, 0.0874], ["In", 0.2445, 0.7572, 0.0896], ["Ga", 0.4966, 0.9966, 0.0896], ["In", 0.7478, 0.2535, 0.0915], ["Ga", 0.4997, 0.499, 0.093], ["In", 0.7537, 0.7502, 0.0908], ["As", 0.1145, 0.3703, 0.038], ["As", 0.3853, 0.1307, 0.0422], ["As", 0.1029, 0.8771, 0.0464], ["As", 0.375, 0.6113, 0.0482], ["As", 0.6026, 0.3707, 0.0495], ["As", 0.8863, 0.1334, 0.0461], ["As", 0.6108, 0.8617, 0.0453], ["As", 0.8916, 0.6371, 0.0413], ["Ga", 0.0014, 0.2493, 0.9846], ["In", 0.2167, 0.0286, 0.0047], ["Ga", 0.0177, 0.7328, 0.9845], ["In", 0.2689, 0.481, 0.9927], ["Ga", 0.4905, 0.2494, 0.9901], ["In", 0.7141, 0.0377, 0.01], ["Ga", 0.512, 0.7037, 0.0038], ["In", 0.7382, 0.5021, 0.0099], ["O", 0.6707, 0.7727, 0.591], ["O", 0.8065, 0.904, 0.7783], ["O", 0.4354, 0.4022, 0.9726], ["O", 0.0203, 0.5934, 0.5407], ["Si", 0.4745, 0.4598, 0.5405], ["Ta", 0.6676, 0.9696, 0.9054], ["Si", 0.5342, 0.0556, 0.5932], ["O", 0.613, 0.658, 0.7263], ["O", 0.2986, 0.8344, 0.5892], ["O", 0.5885, 0.5781, 0.9738], ["O", 0.4031, 0.7159, 0.7481], ["Ta", 0.5807, 0.2247, 0.817], ["O", 0.9801, 0.6386, 0.6533], ["Ta", 0.9741, 0.0191, 0.936], ["O", 0.7212, 0.3068, 0.6151], ["O", 0.3541, 0.4516, 0.5641], ["O", 0.8236, 0.4009, 0.9663], ["O", 0.8655, 0.7179, 0.8399], ["O", 0.8391, 0.9915, 0.4728], ["O", 0.2363, 0.1413, 0.6038], ["O", 0.9081, 0.3264, 0.6708], ["O", 0.2706, 0.7337, 0.8911], ["Ta", 0.2067, 0.2494, 0.744], ["O", 0.2411, 0.0114, 0.5362], ["O", 0.7771, 0.6279, 0.5431], ["O", 0.3159, 0.7068, 0.6601], ["O", 0.1776, 0.7229, 0.9783], ["Ta", 0.6753, 0.8428, 0.6426], ["O", 0.4088, 0.1824, 0.9451], ["O", 0.4505, 0.9938, 0.562], ["O", 0.7654, 0.1875, 0.5147], ["O", 0.2832, 0.2309, 0.5134], ["O", 0.6479, 0.0292, 0.7387], ["O", 0.8795, 0.1734, 0.9522], ["O", 0.6282, 0.646, 0.48], ["Ta", 0.7628, 0.6222, 0.7148], ["O", 0.1421, 0.3249, 0.5659], ["O", 0.0869, 0.137, 0.4906], ["O", 0.0508, 0.0436, 0.7967], ["O", 0.079, 0.1106, 0.973], ["O", 0.6469, 0.2053, 0.9826], ["Ta", 0.0965, 0.4381, 0.8274], ["Ta", 0.9328, 0.4715, 0.9256], ["Ta", 0.4772, 0.4076, 0.7329], ["O", 0.6761, 0.3453, 0.8347], ["O", 0.0392, 0.0781, 0.5761], ["Ta", 0.1742, 0.1535, 0.5434], ["O", 0.7655, 0.3913, 0.5337], ["Ta", 0.9737, 0.9389, 0.5718], ["Ta", 0.9534, 0.3426, 0.7371], ["O", 0.4729, 0.7739, 0.5372], ["Ta", 0.9493, 0.9608, 0.763], ["O", 0.0604, 0.028, 0.8888], ["O", 0.5851, 0.3551, 0.6931], ["O", 0.0593, 0.2264, 0.7207], ["Ta", 0.3261, 0.5813, 0.8832], ["Ta", 0.7395, 0.683, 0.8726], ["Ta", 0.9639, 0.4795, 0.6524], ["O", 0.982, 0.6046, 0.951], ["Ta", 0.8786, 0.5144, 0.5421], ["Ta", 0.2011, 0.74, 0.6163], ["O", 0.5005, 0.9982, 0.8916], ["O", 0.5999, 0.9752, 0.6245], ["O", 0.1191, 0.3743, 0.7701], ["O", 0.0027, 0.4832, 0.8711], ["O", 0.0247, 0.9134, 0.5148], ["Ta", 0.3284, 0.1947, 0.643], ["O", 0.789, 0.5657, 0.9042], ["O", 0.6273, 0.9807, 0.9602], ["Ta", 0.4026, 0.1211, 0.8932], ["Ta", 0.2805, 0.7961, 0.9447], ["O", 0.6876, 0.8471, 0.5111], ["O", 0.268, 0.9507, 0.9483], ["O", 0.4452, 0.5284, 0.6917], ["O", 0.4074, 0.6573, 0.8344], ["O", 0.8027, 0.5862, 0.7701], ["Ta", 0.6492, 0.9608, 0.7935], ["O", 0.6347, 0.6383, 0.833], ["O", 0.7932, 0.3215, 0.7346], ["O", 0.5355, 0.0678, 0.8089], ["O", 0.9125, 0.8752, 0.6237], ["O", 0.916, 0.7425, 0.49], ["O", 0.3265, 0.3592, 0.7333], ["O", 0.5054, 0.5131, 0.7743], ["O", 0.7795, 0.7302, 0.6679], ["Ta", 0.8285, 0.272, 0.8361], ["Ta", 0.9339, 0.6824, 0.7873], ["O", 0.7351, 0.1572, 0.8094], ["O", 0.5443, 0.786, 0.6665], ["O", 0.9998, 0.8749, 0.9576], ["O", 0.5947, 0.0484, 0.4824], ["Ta", 0.0572, 0.7331, 0.5137], ["O", 0.6877, 0.1505, 0.8991], ["O", 0.2592, 0.5315, 0.9313], ["O", 0.8358, 0.3356, 0.8913], ["O", 0.9031, 0.4665, 0.5976], ["O", 0.9973, 0.912, 0.7107], ["O", 0.3178, 0.349, 0.6356], ["O", 0.1224, 0.2896, 0.8484], ["O", 0.9176, 0.4528, 0.4847], ["O", 0.1981, 0.5922, 0.5943], ["Ta", 0.5125, 0.6699, 0.7938], ["O", 0.4715, 0.1485, 0.6235], ["O", 0.767, 0.9412, 0.6793], ["O", 0.0345, 0.3619, 0.9454], ["O", 0.704, 0.9506, 0.8473], ["O", 0.6326, 0.1149, 0.5652], ["Ta", 0.618, 0.709, 0.5389], ["O", 0.2221, 0.1693, 0.7906], ["Ta", 0.7276, 0.0165, 0.5115], ["O", 0.4533, 0.4677, 0.492], ["O", 0.114, 0.6387, 0.4678], ["O", 0.278, 0.1626, 0.6965], ["Ta", 0.1079, 0.1288, 0.8426], ["O", 0.2576, 0.102, 0.8698], ["O", 0.9451, 0.1685, 0.8485], ["O", 0.1111, 0.8104, 0.6565], ["O", 0.5527, 0.5645, 0.5563], ["O", 0.7726, 0.4976, 0.6785], ["Ta", 0.7379, 0.2623, 0.9359], ["O", 0.0733, 0.7917, 0.5747], ["O", 0.4715, 0.5346, 0.9042], ["Ta", 0.4418, 0.6845, 0.6944], ["O", 0.4243, 0.7588, 0.9612], ["O", 0.469, 0.2344, 0.8606], ["Ta", 0.6842, 0.2761, 0.5607], ["O", 0.111, 0.4344, 0.6423], ["O", 0.2393, 0.496, 0.8448], ["Si", 0.7523, 0.0528, 0.7081], ["O", 0.5421, 0.3395, 0.5521], ["O", 0.2263, 0.7838, 0.5113], ["O", 0.8256, 0.978, 0.5588], ["Ta", 0.9542, 0.7969, 0.6723], ["O", 0.7232, 0.1605, 0.6787], ["O", 0.6203, 0.3806, 0.9311], ["O", 0.9058, 0.7155, 0.7264], ["O", 0.5685, 0.8246, 0.7896], ["Si", 0.529, 0.4755, 0.945], ["O", 0.0143, 0.8184, 0.7857], ["O", 0.867, 0.0816, 0.7341], ["Ta", 0.7379, 0.3183, 0.6774], ["O", 0.3842, 0.9054, 0.4751], ["O", 0.6796, 0.7986, 0.9054], ["O", 0.8288, 0.9796, 0.9179], ["O", 0.9226, 0.3563, 0.7989], ["O", 0.0447, 0.577, 0.7972], ["Ta", 0.3499, 0.8875, 0.5339], ["O", 0.9812, 0.484, 0.7156], ["O", 0.5215, 0.2833, 0.7688], ["Ta", 0.2209, 0.4297, 0.596]]}, "structure_after_r2scan": {"lattice_angstrom": [[11.782, 0.0, 0.0], [0.0, 11.782, 0.0], [0.0, 0.0, 32.49]], "sites_fractional": [["Ga", 0.9985, 0.9944, 0.4664], ["In", 0.2283, 0.2213, 0.4545], ["Ga", 0.0059, 0.5141, 0.4456], ["In", 0.2594, 0.7517, 0.4477], ["Ga", 0.4891, 0.9735, 0.4475], ["In", 0.8046, 0.2838, 0.4654], ["Ga", 0.5308, 0.517, 0.4515], ["In", 0.7579, 0.7444, 0.4556], ["As", 0.1204, 0.371, 0.4093], ["As", 0.3848, 0.1229, 0.4093], ["As", 0.1084, 0.8792, 0.4113], ["As", 0.3976, 0.6255, 0.4072], ["As", 0.6327, 0.3667, 0.4145], ["As", 0.9007, 0.1367, 0.4127], ["As", 0.6225, 0.8653, 0.4054], ["As", 0.8806, 0.6275, 0.4026], ["Ga", 0.0013, 0.2519, 0.3625], ["In", 0.2472, 0.9994, 0.3636], ["Ga", 0.0011, 0.7536, 0.3622], ["In", 0.2544, 0.5011, 0.3638], ["Ga", 0.5041, 0.2517, 0.3647], ["In", 0.7572, 0.0102, 0.3663], ["Ga", 0.5041, 0.7515, 0.3606], ["In", 0.746, 0.494, 0.3623], ["As", 0.1151, 0.125, 0.3173], ["As", 0.385, 0.375, 0.3173], ["As", 0.1151, 0.625, 0.3173], ["As", 0.385, 0.875, 0.3173], ["As", 0.6151, 0.125, 0.3173], ["As", 0.885, 0.375, 0.3173], ["As", 0.6151, 0.625, 0.3173], ["As", 0.885, 0.875, 0.3173], ["Ga", 0.0, 0.0, 0.272], ["In", 0.25, 0.25, 0.272], ["Ga", 0.0, 0.5, 0.272], ["In", 0.25, 0.75, 0.272], ["Ga", 0.5, 0.0, 0.272], ["In", 0.75, 0.25, 0.272], ["Ga", 0.5, 0.5, 0.272], ["In", 0.75, 0.75, 0.272], ["As", 0.1151, 0.375, 0.2266], ["As", 0.385, 0.125, 0.2266], ["As", 0.1151, 0.875, 0.2266], ["As", 0.385, 0.625, 0.2266], ["As", 0.6151, 0.375, 0.2266], ["As", 0.885, 0.125, 0.2266], ["As", 0.6151, 0.875, 0.2266], ["As", 0.885, 0.625, 0.2266], ["Ga", 0.0, 0.25, 0.1813], ["In", 0.25, 0.0, 0.1813], ["Ga", 0.0, 0.75, 0.1813], ["In", 0.25, 0.5, 0.1813], ["Ga", 0.5, 0.25, 0.1813], ["In", 0.75, 0.0, 0.1813], ["Ga", 0.5, 0.75, 0.1813], ["In", 0.75, 0.5, 0.1813], ["As", 0.1151, 0.125, 0.136], ["As", 0.385, 0.375, 0.136], ["As", 0.1151, 0.625, 0.136], ["As", 0.385, 0.875, 0.136], ["As", 0.6151, 0.125, 0.136], ["As", 0.885, 0.375, 0.136], ["As", 0.6151, 0.625, 0.136], ["As", 0.885, 0.875, 0.136], ["Ga", 0.0007, 0.0005, 0.0904], ["In", 0.2454, 0.256, 0.0891], ["Ga", 0.0032, 0.5005, 0.0863], ["In", 0.241, 0.7608, 0.0887], ["Ga", 0.4924, 0.9971, 0.0894], ["In", 0.7479, 0.255, 0.0916], ["Ga", 0.4982, 0.4985, 0.0926], ["In", 0.7514, 0.7524, 0.0892], ["As", 0.1083, 0.3645, 0.0374], ["As", 0.3746, 0.1253, 0.0416], ["As", 0.0978, 0.8752, 0.042], ["As", 0.3699, 0.61, 0.0483], ["As", 0.5998, 0.3674, 0.0485], ["As", 0.8888, 0.1353, 0.0459], ["As", 0.6021, 0.8631, 0.0438], ["As", 0.8893, 0.6369, 0.0386], ["Ga", 0.985, 0.2251, 0.9821], ["In", 0.2087, 0.0265, 0.9974], ["Ga", 0.9994, 0.7321, 0.9772], ["In", 0.2629, 0.4763, 0.9938], ["Ga", 0.4856, 0.2438, 0.9922], ["In", 0.7166, 0.0364, 0.0122], ["Ga", 0.5062, 0.6973, 0.0031], ["In", 0.7345, 0.4995, 0.0084], ["O", 0.662, 0.7426, 0.5903], ["O", 0.8107, 0.867, 0.7809], ["O", 0.4245, 0.3953, 0.9733], ["O", 0.0146, 0.5702, 0.5396], ["Si", 0.4722, 0.4291, 0.539], ["Ta", 0.6729, 0.9185, 0.9042], ["Si", 0.537, 0.0227, 0.5965], ["O", 0.6132, 0.6147, 0.7271], ["O", 0.2968, 0.8017, 0.5901], ["O", 0.5793, 0.5691, 0.9737], ["O", 0.395, 0.6648, 0.7445], ["Ta", 0.6005, 0.1854, 0.8276], ["O", 0.9744, 0.607, 0.6554], ["Ta", 0.959, 0.0108, 0.9234], ["O", 0.7196, 0.2744, 0.6161], ["O", 0.3533, 0.4199, 0.5635], ["O", 0.8093, 0.3921, 0.9641], ["O", 0.8703, 0.6841, 0.8373], ["O", 0.8362, 0.966, 0.4727], ["O", 0.2351, 0.1135, 0.6039], ["O", 0.9137, 0.2901, 0.6703], ["O", 0.2807, 0.7282, 0.8865], ["Ta", 0.2096, 0.2067, 0.7451], ["O", 0.2431, 0.987, 0.538], ["O", 0.7719, 0.5997, 0.5429], ["O", 0.3092, 0.6527, 0.6577], ["O", 0.1582, 0.7421, 0.9669], ["Ta", 0.667, 0.8006, 0.6428], ["O", 0.4107, 0.1702, 0.9461], ["O", 0.455, 0.9575, 0.5653], ["O", 0.7634, 0.1602, 0.5155], ["O", 0.283, 0.2071, 0.5143], ["O", 0.6516, 0.9844, 0.7389], ["O", 0.8596, 0.1513, 0.9496], ["O", 0.6246, 0.624, 0.4788], ["Ta", 0.7623, 0.584, 0.7137], ["O", 0.1381, 0.2971, 0.5661], ["O", 0.0863, 0.1145, 0.4913], ["O", 0.0315, 0.0194, 0.8014], ["O", 0.0686, 0.0973, 0.9629], ["O", 0.6373, 0.1863, 0.981], ["Ta", 0.1007, 0.4054, 0.8272], ["Ta", 0.9243, 0.4565, 0.9236], ["Ta", 0.4902, 0.3552, 0.7386], ["O", 0.6991, 0.3142, 0.8302], ["O", 0.0362, 0.0555, 0.576], ["Ta", 0.1729, 0.1282, 0.5435], ["O", 0.7665, 0.3614, 0.5343], ["Ta", 0.9737, 0.9151, 0.5712], ["Ta", 0.9601, 0.3052, 0.7371], ["O", 0.4672, 0.7424, 0.535], ["Ta", 0.9527, 0.9244, 0.7645], ["O", 0.0757, 0.9758, 0.8861], ["O", 0.596, 0.3066, 0.6978], ["O", 0.0614, 0.1864, 0.7213], ["Ta", 0.3208, 0.5694, 0.8827], ["Ta", 0.7358, 0.6698, 0.8684], ["Ta", 0.9626, 0.4481, 0.6525], ["O", 0.9705, 0.5954, 0.9467], ["Ta", 0.8759, 0.4889, 0.5421], ["Ta", 0.1961, 0.7063, 0.6152], ["O", 0.5126, 0.9678, 0.8981], ["O", 0.6006, 0.9424, 0.6291], ["O", 0.13, 0.3381, 0.7691], ["O", 0.0047, 0.4496, 0.8704], ["O", 0.0245, 0.8915, 0.5145], ["Ta", 0.3271, 0.1642, 0.6433], ["O", 0.7855, 0.5479, 0.8979], ["O", 0.6855, 0.9599, 0.9574], ["Ta", 0.4018, 0.0845, 0.8997], ["Ta", 0.2803, 0.7977, 0.9387], ["O", 0.6826, 0.8228, 0.5118], ["O", 0.2905, 0.9567, 0.9412], ["O", 0.4506, 0.4744, 0.6946], ["O", 0.402, 0.6271, 0.8305], ["O", 0.8084, 0.5463, 0.7683], ["Ta", 0.6506, 0.9094, 0.7924], ["O", 0.6305, 0.6166, 0.8306], ["O", 0.802, 0.2784, 0.7351], ["O", 0.5648, 0.0263, 0.8157], ["O", 0.9162, 0.8477, 0.6228], ["O", 0.9106, 0.7228, 0.4909], ["O", 0.3412, 0.305, 0.738], ["O", 0.5088, 0.4707, 0.7772], ["O", 0.7747, 0.6888, 0.6653], ["Ta", 0.843, 0.2382, 0.8407], ["Ta", 0.9362, 0.6466, 0.7856], ["O", 0.7615, 0.1161, 0.8179], ["O", 0.5378, 0.7356, 0.665], ["O", 0.9589, 0.8751, 0.9529], ["O", 0.5911, 0.0288, 0.4846], ["Ta", 0.053, 0.7107, 0.5131], ["O", 0.6747, 0.1632, 0.8906], ["O", 0.2522, 0.534, 0.9321], ["O", 0.834, 0.3205, 0.8929], ["O", 0.9023, 0.4395, 0.5977], ["O", 0.0019, 0.879, 0.7109], ["O", 0.3151, 0.319, 0.6359], ["O", 0.1345, 0.2579, 0.8471], ["O", 0.9125, 0.433, 0.4838], ["O", 0.1903, 0.5606, 0.5911], ["Ta", 0.5078, 0.631, 0.7902], ["O", 0.4715, 0.116, 0.6254], ["O", 0.7732, 0.8924, 0.6806], ["O", 0.0199, 0.3476, 0.9479], ["O", 0.6884, 0.8471, 0.8466], ["O", 0.6336, 0.084, 0.5681], ["Ta", 0.6125, 0.6791, 0.5368], ["O", 0.2176, 0.1203, 0.7908], ["Ta", 0.7252, 0.9895, 0.5117], ["O", 0.4502, 0.4397, 0.4905], ["O", 0.1096, 0.6215, 0.4668], ["O", 0.2746, 0.1255, 0.696], ["Ta", 0.1153, 0.0957, 0.845], ["O", 0.2628, 0.0752, 0.8705], ["O", 0.9635, 0.1449, 0.8679], ["O", 0.1077, 0.7737, 0.6563], ["O", 0.5492, 0.5349, 0.5549], ["O", 0.7753, 0.4564, 0.6785], ["Ta", 0.7253, 0.2517, 0.9348], ["O", 0.072, 0.7648, 0.5741], ["O", 0.4642, 0.5238, 0.9042], ["Ta", 0.4352, 0.629, 0.6917], ["O", 0.4137, 0.751, 0.9615], ["O", 0.4675, 0.189, 0.8625], ["Ta", 0.6827, 0.2456, 0.5612], ["O", 0.1107, 0.4073, 0.6424], ["O", 0.2357, 0.4728, 0.8469], ["Si", 0.7555, 0.0083, 0.7075], ["O", 0.542, 0.3101, 0.5506], ["O", 0.2242, 0.7617, 0.5116], ["O", 0.8255, 0.953, 0.5585], ["Ta", 0.9488, 0.7702, 0.6721], ["O", 0.7306, 0.1164, 0.6778], ["O", 0.6074, 0.3693, 0.9319], ["O", 0.8955, 0.6891, 0.7263], ["O", 0.5548, 0.7897, 0.7812], ["Si", 0.5192, 0.4664, 0.9457], ["O", 0.0213, 0.7819, 0.7836], ["O", 0.8679, 0.039, 0.734], ["Ta", 0.7458, 0.2749, 0.6775], ["O", 0.3815, 0.8883, 0.4765], ["O", 0.6877, 0.7602, 0.9156], ["O", 0.8234, 0.9735, 0.8941], ["O", 0.9387, 0.3091, 0.8006], ["O", 0.0458, 0.5392, 0.7951], ["Ta", 0.3487, 0.8607, 0.5351], ["O", 0.983, 0.448, 0.7159], ["O", 0.5379, 0.2412, 0.7776], ["Ta", 0.22, 0.4001, 0.5958]]}, "definitions": "The barrier for holes is the channel's valence edge less the insulator's, and that for electrons is the insulator's conduction edge less the channel's. By our own rule, the glass's valence edge passes over one filled level for every 20 anions, which in oxides usually puts it 0.2 to 0.7 eV under the highest, and with nitrogen can put it further. Its conduction edge passes over up to as many empty levels that are spread over fewer than ten atoms.", "run_times": ["r²SCAN and HSE06 on the channel's crystal in our DFT code (8 atoms): 279 s on 16 vCPUs (AMD EPYC).", "melt, quench and vibrations of the glass with PET-MAD, 6 runs (100 atoms): 1,555 to 1,980 s each on 4 vCPUs (AMD EPYC).", "r²SCAN relaxation of the glass in our DFT code, 6 runs (100 atoms): 198 to 371 s each on 16 vCPUs (AMD EPYC, Intel Xeon).", "levels of the glass in our DFT code, once with HSE06 and twice with dielectric-dependent PBE0, 6 runs (100 atoms): 230 to 503 s each on 16 vCPUs (AMD EPYC, Intel Xeon).", "melt and quench of the insulator on the channel with PET-MAD, 10 runs (238 atoms): 548 to 1,627 s each on 16 vCPUs (AMD EPYC, Intel Xeon).", "r²SCAN relaxation of the stack in our DFT code, 10 runs (238 atoms): 249 to 848 s each on 16 vCPUs (AMD EPYC, Intel Xeon)."]}